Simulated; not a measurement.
{"formula": "Sc3CSb", "space_group": "Pm-3m", "property": "electron–phonon coupling and superconductivity", "method": {"name": "An attempt at harmonic phonons and their coupling to the electrons by linear response in r²SCAN, without spin–orbit coupling, and then at the isotropic Eliashberg equations, with an assumed μ* of 0.13, the conventional value (arXiv:cond-mat/9604124), which we take at the phonons' root mean square energy", "program": "dft", "known_error": "In our tests, several metals that have been made had an imaginary phonon in PBEsol, and of the 48 that didn't, three had one in r²SCAN."}, "notes": ["The DFT code relaxed the crystal again in r²SCAN, where its volume is the same. Linear response gave its harmonic phonons and their coupling to the electrons, on a mesh that stands for a supercell 14 Å wide. The electrons' smearing of 0.4 eV, with which the phonons were calculated, can hide a weak charge-density wave. For the sums over the Fermi surface, the phonons and their coupling were interpolated onto a much denser mesh."], "caution": "Some of these results are doubtful; see the notes after them.", "structure": {"cell": {"a": 4.513}, "sites": [["Sc", "3c", 0, 0.5, 0.5], ["C", "1b", 0.5, 0.5, 0.5], ["Sb", "1a", 0, 0, 0]], "relaxed_in": "r²SCAN", "starting_structure": "a calculated one, made by putting other elements into a structure from the Materials Project or the Crystallography Open Database and relaxing it with the learned potential PET-OMat"}, "values": {"electron_phonon_coupling_lambda": null, "superconducting_temperature_K": null}, "ground_state": {"method": "r²SCAN", "program": "dft", "energy_above_hull_meV_per_atom": 0, "magnetic_order": "none"}, "notes_on_the_results": {"notes": ["No value is given. In r²SCAN it has an imaginary harmonic phonon, of 4.8i meV at q = (0.5, 0.5, 0) in the reciprocal axes of the cell that is given. The crystal may distort, or be held by its atoms' own motion, or the functional may be wrong. A mode this small can also come from too few k-points. In that phonon, Sc has 100% of the atoms' mean square displacement. Of the mean square motion between Sc and its nearest neighbours (C), nearly all is across the bonds. There were 2 runs, in which the phonons' mesh, the k-points and the Fermi surface's mesh stood for supercells of the following widths. At 14, 41 and 99 Å, some phonons came out imaginary between the calculated wavevectors, and λ was 0.50. At 16, 47 and 109 Å, a calculated phonon was imaginary, at 4.8i meV. The last run that gave numbers is the one at 14, 41 and 99 Å.", "The run's numbers follow all the same. They may be far off.", "Coupling: λ = 0.50, with 0.59 states per eV per atom at r²SCAN's Fermi level. The phonons that couple have a logarithmic mean of 19.4 meV and a root mean square of 27.8 meV, so λ⟨ω²⟩ = 386 meV². That product goes inversely as the mass of the atoms that move, so it weighs light atoms most, and compares the strength of scattering only between crystals of like masses. The highest phonon is 66.7 meV.", "Phonons under 19.4 meV give half of λ. By wavevector, the 39% of the zone that couples most strongly gives half. The three lowest of the 15 branches give 25%. By the atoms that move, Sc gives 0.37, C gives 0.05 and Sb gives 0.08.", "Transition: the isotropic Eliashberg equations give 1.4 K with an assumed repulsion of μ* = 0.13 at the phonons' root mean square energy, 2.4 K with 0.10 and 0.73 K with 0.16. McMillan's formula gives 1.7 K, and Allen and Dynes's 1.7 K.", "The anisotropic equations, which let the gap vary over the Fermi surface as it can in a clean crystal, and follow the density of states away from the Fermi level, give 2.1 K. At a quarter of that temperature, the middle 90% of the states at the Fermi level have gaps of 0.22 to 0.47 meV, a spread of 87% of their mean.", "The coupling makes the electrons 1 + λ = 1.50 times as heavy, and with that their heat capacity over the temperature is γ = 10.40 mJ/(mol K²) per formula unit. The bands alone give a plasma energy of E = 4.1 eV and a Fermi speed of v = 0.45 × 10⁶ m/s, in the mean over directions. Without defects, the London penetration depth is then ħc√(1 + λ)/E = 59 nm. Mitrović's fit gives a superconducting gap of Δ = 0.215 meV for the isotropic transition, and so a coherence length of ħv/(πΔ(1 + λ)) = 293 nm.", "With an eighth of the points on the mesh for the Fermi surface, λ comes out 2% lower, and the transition 0.1 K lower. The full mesh's density of states is within 3% of the converged one. These numbers are from the run at 14, 41 and 99 Å. The phonons were calculated directly at none of the wavevectors that would double the primitive cell, so an instability there could be missed. The usual correction of the interpolated phonons, from a finer mesh of k-points, couldn't be had, so they are interpolated plainly, which can put λ a fifth or more off."]}, "run_times": {"this_property": ["r²SCAN single point, 2 runs (5 atoms): 5 s (5×5×5 k-mesh) and 8 s (11×11×11 k-mesh) on 4 vCPUs (Intel Xeon).", "r²SCAN relaxation (5 atoms, 500 k-points, 2 steps): 10 s on 4 vCPUs (Intel Xeon).", "r²SCAN DFPT electron–phonon coupling with its ground state, Boltzmann resistivity and Eliashberg equations (5 atoms, 9×9×9 k-mesh, 3×3×3 q-mesh, 22×22×22 fine k- and q-mesh): 5.5 min on 16 vCPUs (Intel Xeon).", "r²SCAN DFPT electron–phonon coupling with its ground state, Boltzmann resistivity and Eliashberg equations, stopped early after an imaginary phonon (5 atoms, 864 k-points, 32-point q-mesh): 3.0 min on 16 vCPUs (Intel Xeon).", "Together these used 2.3 vCPU-hours."]}}